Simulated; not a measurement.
{"material": "amorphous Si₀.₈Be₀.₂O₁.₈ on GaN", "family": "amorphous insulators on GaN and silicon carbide", "design": {"channel": "GaN", "host": "Si", "guest": "Be", "share": 0.2, "nitrogen": 0}, "what": "one cell of amorphous Si₀.₈Be₀.₂O₁.₈", "formula": "Be9O81Si36", "method": "Quenched from the melt with the learned potential PET-MAD, which also gave the vibrations, and relaxed with its cell in r²SCAN (our DFT code). The gap with vibrations is from one snapshot, so its difference from the gap at rest is noisy. A gap is at Γ. It passes over one filled level for every 20 anions, and up to as many empty ones that are spread over fewer than ten atoms. The optical permittivity is from r²SCAN in VASP.", "check_against_measurements": {"summary": "Barriers for holes were compared with 18 photoemission values from three groups, mostly of simple oxides on GaN. A change of insulator within one group's values was 0.63 eV off, against 1.03 eV for predicting no change, but among the metal oxides alone it was hardly better than predicting no change. Barriers for electrons failed the same check (1.6 eV off, no better than no change), and oxynitrides, the interface's own dipole and the other properties are unchecked.", "properties": {"barrier for holes": {"bar": "missed, with an error in a change of 0.63 eV, where 0.5 was allowed and predicting no change gives 1.03", "least_change_taken_as_resolved": "0.65 eV"}}, "failed": {"barrier for electrons": "an error in a change of 1.63 eV, against a bar of 0.50 and 1.60 for predicting no change"}}, "known_limit": "Against 12 measured cases on GaN and SiC, ten of this method's conduction edges were within about 0.8 eV, as often high as low. MgO's was about 3 eV too low, and that of an oxide of Al and Ti 1.5 eV too high. So a change in the barrier for electrons between insulators was no better than predicting none.", "caveats": ["By our own rule, a cell is partly crystallised if its cations' strongest Bragg peak is over half a perfect crystal's. Glassy ones have 0.15 to 0.4 of it, and some lie between.", "The hybrid's gaps of these glasses can miss those of real films by about 2 eV either way. Silica's is 9.9 eV against a measured 8.9 (Afanas'ev and Stesmans, 2000), and MgO's barriers on GaN are 2.3 eV for holes and 0.1 for electrons, against a measured 1.2 and 2.8 (Supardan and colleagues, 2019)."], "quench_ps": 13.8, "partly_crystallised": false, "density_g_cm3": 2.248, "optical_permittivity_zz": 2.195, "gap_ev": {"r2scan": 5.59, "hse06": 6.703, "dielectric_dependent_pbe0": 9.583, "dielectric_dependent_pbe0_with_vibrations": 9.358}, "cations": {"Be": {"anions_around": 3.111, "median_bond_angstrom": 1.568}, "Si": {"anions_around": 4.0, "median_bond_angstrom": 1.621}}, "largest_force_left_ev_angstrom": 0.055, "structure_from_learned_potential": {"lattice_angstrom": [[12.017, 0.0, 0.0], [0.0, 12.017, 0.0], [0.0, 0.0, 12.017]], "sites_fractional": [["O", 0.6548, 0.4457, 0.4879], ["O", 0.5489, 0.4139, 0.1421], ["O", 0.6968, 0.2067, 0.8376], ["O", 0.2197, 0.9494, 0.9685], ["O", 0.8049, 0.5199, 0.8037], ["O", 0.6606, 0.5818, 0.0652], ["O", 0.0449, 0.6915, 0.2744], ["Si", 0.0043, 0.6728, 0.3989], ["O", 0.7951, 0.9673, 0.1618], ["O", 0.4915, 0.2901, 0.8434], ["O", 0.8436, 0.6807, 0.1298], ["O", 0.3116, 0.1193, 0.0689], ["O", 0.516, 0.2465, 0.6169], ["O", 0.368, 0.0818, 0.5802], ["Si", 0.5499, 0.842, 0.5653], ["O", 0.5158, 0.5883, 0.6117], ["Si", 0.5532, 0.7086, 0.3347], ["Si", 0.4302, 0.0347, 0.4705], ["O", 0.8799, 0.8658, 0.9864], ["Si", 0.9154, 0.5401, 0.8712], ["O", 0.3858, 0.4426, 0.733], ["Si", 0.3789, 0.6773, 0.1659], ["Si", 0.367, 0.3329, 0.8095], ["Si", 0.0572, 0.1117, 0.5297], ["Si", 0.7297, 0.6276, 0.1719], ["O", 0.0934, 0.4606, 0.5925], ["Si", 0.3879, 0.2126, 0.6027], ["O", 0.2641, 0.5413, 0.9966], ["O", 0.6317, 0.2771, 0.3376], ["Be", 0.1645, 0.2119, 0.7088], ["Si", 0.1806, 0.5386, 0.5262], ["Si", 0.769, 0.8939, 0.6881], ["O", 0.0962, 0.3079, 0.7471], ["O", 0.262, 0.2062, 0.2649], ["Si", 0.8724, 0.479, 0.3056], ["O", 0.4383, 0.811, 0.6371], ["Be", 0.6327, 0.2901, 0.6226], ["O", 0.9434, 0.78, 0.4518], ["O", 0.8436, 0.9184, 0.5837], ["O", 0.2114, 0.8157, 0.341], ["Si", 0.7113, 0.3368, 0.4262], ["O", 0.9211, 0.5645, 0.3965], ["Be", 0.1599, 0.7338, 0.2663], ["O", 0.757, 0.5221, 0.2531], ["Si", 0.5414, 0.5193, 0.4963], ["O", 0.4965, 0.8291, 0.8482], ["Be", 0.9382, 0.6635, 0.0553], ["O", 0.1102, 0.6409, 0.4779], ["O", 0.8346, 0.1453, 0.3065], ["O", 0.3059, 0.9206, 0.174], ["Si", 0.9275, 0.8096, 0.8742], ["Si", 0.425, 0.4206, 0.1921], ["O", 0.1586, 0.1463, 0.4491], ["Be", 0.8708, 0.2739, 0.5706], ["Be", 0.239, 0.4009, 0.0075], ["O", 0.4391, 0.9486, 0.0181], ["O", 0.0102, 0.9929, 0.4817], ["O", 0.9327, 0.6745, 0.9164], ["O", 0.3438, 0.3393, 0.1148], ["Si", 0.186, 0.638, 0.0459], ["O", 0.4072, 0.3684, 0.3142], ["O", 0.2834, 0.5847, 0.6023], ["Si", 0.7752, 0.0313, 0.2807], ["Si", 0.0299, 0.4089, 0.6987], ["O", 0.8347, 0.3663, 0.3756], ["O", 0.391, 0.6521, 0.7808], ["O", 0.7755, 0.0517, 0.9618], ["O", 0.1536, 0.0212, 0.2772], ["Si", 0.1481, 0.1515, 0.3149], ["Be", 0.7889, 0.4258, 0.7228], ["O", 0.4804, 0.5073, 0.9539], ["O", 0.5695, 0.7742, 0.4502], ["O", 0.7473, 0.0131, 0.7466], ["O", 0.281, 0.341, 0.9055], ["O", 0.2369, 0.689, 0.1651], ["Si", 0.5408, 0.917, 0.9399], ["O", 0.319, 0.2754, 0.5047], ["O", 0.0579, 0.5982, 0.0768], ["Be", 0.9331, 0.2045, 0.3548], ["O", 0.5347, 0.583, 0.3791], ["Si", 0.2532, 0.9326, 0.2993], ["O", 0.1218, 0.3884, 0.062], ["O", 0.1054, 0.1157, 0.6529], ["Si", 0.7742, 0.938, 0.0347], ["O", 0.2357, 0.4642, 0.4254], ["O", 0.5737, 0.0306, 0.8746], ["O", 0.6567, 0.7134, 0.2488], ["Si", 0.0169, 0.46, 0.0873], ["O", 0.0189, 0.5081, 0.792], ["Si", 0.6222, 0.3184, 0.8425], ["O", 0.437, 0.4394, 0.5075], ["O", 0.4086, 0.6977, 0.0391], ["Si", 0.3434, 0.3834, 0.4315], ["O", 0.6589, 0.3893, 0.9499], ["O", 0.8968, 0.3705, 0.6606], ["Si", 0.3475, 0.2084, 0.1624], ["O", 0.7389, 0.2652, 0.5409], ["O", 0.2759, 0.8369, 0.7915], ["O", 0.4431, 0.7444, 0.2627], ["O", 0.654, 0.8773, 0.0061], ["O", 0.8166, 0.9393, 0.3714], ["O", 0.3492, 0.9723, 0.3859], ["O", 0.0378, 0.2167, 0.2861], ["O", 0.6683, 0.371, 0.7221], ["Si", 0.4, 0.7874, 0.7648], ["Si", 0.9066, 0.9082, 0.4666], ["O", 0.8397, 0.8155, 0.7742], ["Si", 0.5868, 0.476, 0.0256], ["Si", 0.3168, 0.9847, 0.0573], ["O", 0.9585, 0.4463, 0.2069], ["Be", 0.3901, 0.5917, 0.9657], ["O", 0.3125, 0.2377, 0.7182], ["O", 0.5349, 0.9659, 0.5185], ["O", 0.9526, 0.202, 0.5025], ["Si", 0.5611, 0.1654, 0.3024], ["O", 0.9203, 0.4741, 0.9906], ["O", 0.6409, 0.0596, 0.28], ["O", 0.4773, 0.1848, 0.1971], ["O", 0.6553, 0.8328, 0.6491], ["Si", 0.1811, 0.8492, 0.8873], ["Si", 0.6982, 0.0758, 0.8547], ["O", 0.1727, 0.7363, 0.9595], ["O", 0.483, 0.1407, 0.4076], ["Si", 0.3949, 0.5626, 0.6767], ["O", 0.3841, 0.5464, 0.1979], ["O", 0.051, 0.857, 0.8434]]}, "structure_after_r2scan": {"lattice_angstrom": [[11.64, -0.02, -0.093], [-0.02, 12.644, -0.336], [-0.093, -0.336, 11.993]], "sites_fractional": [["O", 0.6589, 0.4403, 0.4892], ["O", 0.5517, 0.4149, 0.1412], ["O", 0.6981, 0.1962, 0.8536], ["O", 0.2156, 0.9528, 0.9545], ["O", 0.7937, 0.5214, 0.795], ["O", 0.6597, 0.5766, 0.067], ["O", 0.0713, 0.6551, 0.2922], ["Si", 0.0122, 0.6658, 0.4099], ["O", 0.8142, 0.972, 0.1634], ["O", 0.4925, 0.2849, 0.8426], ["O", 0.8409, 0.6846, 0.1362], ["O", 0.3055, 0.1168, 0.0666], ["O", 0.5152, 0.2496, 0.6059], ["O", 0.3546, 0.0978, 0.5692], ["Si", 0.5349, 0.8421, 0.5696], ["O", 0.5303, 0.5822, 0.6232], ["Si", 0.5511, 0.6993, 0.345], ["Si", 0.414, 0.0341, 0.4651], ["O", 0.8876, 0.8599, 0.9921], ["Si", 0.9038, 0.5465, 0.8696], ["O", 0.403, 0.4417, 0.735], ["Si", 0.3806, 0.6582, 0.1644], ["Si", 0.3727, 0.3403, 0.8062], ["Si", 0.0612, 0.1116, 0.5314], ["Si", 0.7287, 0.6262, 0.1761], ["O", 0.0948, 0.4617, 0.6016], ["Si", 0.3822, 0.2219, 0.5904], ["O", 0.2534, 0.5586, 0.9707], ["O", 0.6313, 0.2667, 0.3407], ["Be", 0.1671, 0.2239, 0.7111], ["Si", 0.1805, 0.5393, 0.5399], ["Si", 0.7699, 0.899, 0.6872], ["O", 0.0967, 0.3161, 0.7512], ["O", 0.2699, 0.2031, 0.2688], ["Si", 0.8721, 0.4831, 0.3082], ["O", 0.4333, 0.7918, 0.6433], ["Be", 0.6362, 0.2843, 0.6194], ["O", 0.958, 0.7823, 0.4379], ["O", 0.8486, 0.8944, 0.5821], ["O", 0.1745, 0.8381, 0.3132], ["Si", 0.7144, 0.3355, 0.4238], ["O", 0.9185, 0.567, 0.4057], ["Be", 0.1603, 0.7308, 0.2635], ["O", 0.7561, 0.5272, 0.254], ["Si", 0.5483, 0.5172, 0.5025], ["O", 0.5011, 0.8233, 0.8548], ["Be", 0.9283, 0.6735, 0.051], ["O", 0.1074, 0.641, 0.507], ["O", 0.8465, 0.1382, 0.3167], ["O", 0.2973, 0.927, 0.1608], ["Si", 0.921, 0.8053, 0.8724], ["Si", 0.4224, 0.4136, 0.1874], ["O", 0.1604, 0.1368, 0.4448], ["Be", 0.876, 0.2742, 0.5735], ["Be", 0.2169, 0.433, 0.9721], ["O", 0.4405, 0.958, 0.0119], ["O", 0.0112, 0.9937, 0.4931], ["O", 0.92, 0.6774, 0.9104], ["O", 0.3516, 0.3215, 0.1155], ["Si", 0.1813, 0.6487, 0.0386], ["O", 0.4069, 0.3793, 0.3141], ["O", 0.2888, 0.5805, 0.6187], ["Si", 0.7871, 0.0285, 0.2855], ["Si", 0.0312, 0.4122, 0.7048], ["O", 0.8347, 0.3723, 0.368], ["O", 0.4048, 0.6446, 0.7952], ["O", 0.7903, 0.0424, 0.9602], ["O", 0.139, 0.0362, 0.2569], ["Si", 0.1496, 0.1566, 0.3125], ["Be", 0.7864, 0.4207, 0.7234], ["O", 0.4791, 0.4995, 0.9515], ["O", 0.5662, 0.7732, 0.4569], ["O", 0.7652, 0.0199, 0.7406], ["O", 0.2816, 0.3571, 0.8987], ["O", 0.2393, 0.6857, 0.1616], ["Si", 0.5462, 0.9187, 0.9389], ["O", 0.3162, 0.2853, 0.494], ["O", 0.0503, 0.6123, 0.0726], ["Be", 0.9412, 0.2068, 0.3627], ["O", 0.5432, 0.5819, 0.3917], ["Si", 0.2323, 0.944, 0.2798], ["O", 0.1134, 0.4141, 0.0445], ["O", 0.1116, 0.1268, 0.6547], ["Si", 0.7852, 0.9403, 0.0366], ["O", 0.2311, 0.47, 0.4321], ["O", 0.5849, 0.0166, 0.8659], ["O", 0.6529, 0.7066, 0.2564], ["Si", 0.0078, 0.481, 0.0842], ["O", 0.0163, 0.5084, 0.8012], ["Si", 0.6287, 0.3062, 0.8486], ["O", 0.4369, 0.4455, 0.512], ["O", 0.4197, 0.6849, 0.0432], ["Si", 0.3409, 0.3911, 0.4305], ["O", 0.6651, 0.3854, 0.9526], ["O", 0.8976, 0.3713, 0.6623], ["Si", 0.3514, 0.2028, 0.1616], ["O", 0.7441, 0.2683, 0.5355], ["O", 0.274, 0.8146, 0.7962], ["O", 0.4331, 0.7203, 0.2747], ["O", 0.6586, 0.8858, 0.0123], ["O", 0.823, 0.9393, 0.373], ["O", 0.3284, 0.9779, 0.3753], ["O", 0.0444, 0.233, 0.2953], ["O", 0.6764, 0.3496, 0.7291], ["Si", 0.4035, 0.7731, 0.7723], ["Si", 0.9146, 0.9027, 0.4662], ["O", 0.8242, 0.8215, 0.7794], ["Si", 0.5875, 0.4712, 0.026], ["Si", 0.3128, 0.9893, 0.049], ["O", 0.9596, 0.4585, 0.2054], ["Be", 0.3987, 0.5934, 0.9515], ["O", 0.3111, 0.2525, 0.7093], ["O", 0.4985, 0.9535, 0.5244], ["O", 0.9586, 0.2026, 0.5058], ["Si", 0.5656, 0.1544, 0.3043], ["O", 0.9029, 0.4936, 0.9914], ["O", 0.6495, 0.055, 0.2792], ["O", 0.4829, 0.1732, 0.1975], ["O", 0.6443, 0.8543, 0.653], ["Si", 0.1767, 0.845, 0.8868], ["Si", 0.7098, 0.0706, 0.8549], ["O", 0.1641, 0.7534, 0.9744], ["O", 0.4881, 0.1234, 0.4069], ["Si", 0.4074, 0.5563, 0.6863], ["O", 0.3731, 0.5322, 0.1829], ["O", 0.0463, 0.8445, 0.8334]]}, "run_times": ["r²SCAN and HSE06 on the channel's crystal in our DFT code (4 atoms): 11 s on 16 vCPUs (Intel Xeon).", "melt, quench and vibrations of the glass with PET-MAD, 6 runs (126 atoms): 2,245 to 2,468 s each on 4 vCPUs (AMD EPYC).", "r²SCAN relaxation of the glass in our DFT code, 6 runs (126 atoms): 110 to 371 s each on 16 vCPUs (AMD EPYC).", "levels of the glass in our DFT code, once with HSE06 and twice with dielectric-dependent PBE0, 6 runs (126 atoms): 200 to 376 s each on 16 vCPUs (AMD EPYC, Intel Xeon).", "melt and quench of the insulator on the channel with PET-MAD, 10 runs (303 atoms): 784 to 2,208 s each on 16 vCPUs (AMD EPYC, Intel Xeon).", "r²SCAN relaxation of the stack in our DFT code, 10 runs (393 atoms): 309 to 665 s each on 16 vCPUs (AMD EPYC, Intel Xeon)."]}